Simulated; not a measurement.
{"fragment": "BHOC(CF3)(CHC(CF3)(O))", "formula": "BC5H2O2F6", "face": "Ir(211)", "about": "Part of a network of reactions for the thermal atomic layer deposition of Ir on itself. The slab was cut from the crystal at rev-vdW-DF2's lattice (a = 3.859 Å), and is 8.5 Å thick, with its lowest 50% of atoms held. It has (111) terraces three atoms wide, between (100) steps. In rev-vdW-DF2's tests of this slab with Cl, CO and an adatom, a finer k-mesh than the energies' moved an energy of adsorption by up to 0.008 eV (0.4%), a wider cell (where the site was the same) by 0.009 eV (0.5%), and more held layers by 0.02 eV (1.2%), where the percentages are of those energies' mean size.", "method": "Plane-wave PAW DFT. rev-vdW-DF2 made the structures and vibrations, from starts that learned potentials proposed, and r²SCAN+rVV10, optB88-vdW and RPBE are single points on those structures. optB88-vdW is close kin to rev-vdW-DF2, so their agreement shows little, and RPBE has no dispersion, so it binds large fragments too weakly. A star marks what is adsorbed. Each fragment is alone in its cell on a clean face, where a film that grows is crowded and rough. Energies are electronic, with no zero-point energy unless they say so. The slab is Ir120, with its lowest 60 atoms held, in a cell of 1.82 nm² by 27.5 Å, with a dipole correction. Its k-mesh is 2×2 shifted for structures and 2×2 shifted for energies, which are extrapolated from a Gaussian smearing of 0.2 eV. Each energy had a search for lower electronic states. rev-vdW-DF2's also tested for a magnet, and the other methods have spin only where it found one. Free molecules and solids were relaxed in rev-vdW-DF2 too, in cells and meshes of their own, and each method has one cutoff for them and the slab. Atoms count as bonded within 1.22 times the sum of their covalent radii plus 0.1 Å, and hollows of different stacking aren't told apart. Wavenumbers are with the slab held still, so by the reduced mass the stretch of a bond to one of its atoms is too low, by up to about half where that atom is much the lighter.", "search": "The learned potential PET-MAD relaxed 112 starts, which were made by docking it at random sites. It then tried 96 changes to the lowest. Another learned potential relaxed 144 more starts. DFT relaxed 4 of the proposed structures.", "known_errors": ["Against 9 binding energies of H, O and small molecules on Ru, Rh and Ir, derived from measurements, the mean absolute error was 0.33 eV (29% of the mean size) in rev-vdW-DF2, 0.49 (43%) in r²SCAN+rVV10, 0.33 (29%) in optB88-vdW and 0.29 (25%) in RPBE. In rev-vdW-DF2, all of them were too strong. RPBE's error is mostly that of NH₃ and two alkanes, which it binds too weakly or not at all. In rev-vdW-DF2, 7 differences between them of over 0.2 eV (0.61 on average) were 25% off, and 100% had the right sign. So rev-vdW-DF2 missed our pass mark (0.2 eV and 25%, with differences under 50% off and 85% right in sign). Trends between faces are barely tested. No measured case had a halogen, a precursor or a large ligand, or was on Mo or a compound.", "A random 75 early fragments were searched again, about three times as hard and from another seed. In rev-vdW-DF2 that found a state over 0.1 eV lower (3% of a mean formation energy) in 6 of them, by at most 0.8 eV. The larger ones among them had had about 50 to 65 starts on PET-MAD, where later ones have 112."], "first_starts_that_became_something_else_on_PET-MAD": {"BOC(CF3)(CHC(CF3)(O))* + H*": 53, "cyclo[BC(CF3)(CHC(CF3)(O))O]* + H*": 6, "cyclo[BHOC(CF3)CHC(CF3)O]*": 3, "BOC(CF3)(CHC(CF2)(O))* + F* + H*": 3, "others": 12}, "formation_energy_eV": {"reaction": "BH3(g) + 2 H2O(g) + 5 CH4(g) + 6 HF(g) → BHOC(CF3)(CHC(CF3)(O))* + 15.5 H2(g)", "rev-vdW-DF2": 5.47, "r²SCAN+rVV10": 5.62, "optB88-vdW": 5.24, "RPBE": 9.09, "range": "3.85 eV, 61% of their mean size (0.38 eV without RPBE)", "signs": "agree"}, "in_rev-vdW-DF2": {"bonded": "B to 1 Ir; C to 1 Ir (×3); O to 1 Ir", "bonds_to_the_slab_Å": {"B1–Ir(s)": [2.09], "C4–Ir(s)": [2.13], "C5–Ir(s)": [2.16], "C7–Ir(s)": [2.15], "O8–Ir(s)": [2.05]}, "own_bonds_Å": {"B1–H2": 1.2, "B1–O3": 1.37, "O3–C4": 1.39, "C4–C5": 1.45, "C5–C7": 1.48, "C7–O8": 1.33, "C7–C9": 1.53, "C9–F10": 1.34, "C9–F11": 1.36, "C9–F12": 1.36, "C4–C13": 1.53, "C13–F14": 1.37, "C13–F15": 1.35, "C13–F16": 1.35}, "bader_charge_e": -0.41, "bader_charges_e": {"B1": 1.55, "O3": -1.29, "C4": 0.47, "C5": -0.08, "C7": 0.61, "O8": -0.94, "C9": 1.76, "F10": -0.64, "F11": -0.61, "F12": -0.64, "C13": 1.75, "F14": -0.63, "F15": -0.61, "F16": -0.63}, "work_function_eV": {"clean": 5.53, "with_it": 5.74}, "d_band_centre_of_the_bonded_atoms_when_clean_eV": -2.04, "largest_move_of_a_slab_atom_Å": 0.13, "wavenumbers_cm-1": "36 48 58 61 66 79 104 135 156 197 210 228 253 309 314 388 401 417 424 449 485 513 521 546 558 610 658 681 713 732 770 783 860 959 1000 1028 1058 1069 1105 1110 1186 1195 1224 1239 1295 1391 2520 3062", "poses_and_their_eV_above_it_on_the_structures_mesh": [["B to 1 Ir; C to 1 Ir (×3); O to 1 Ir", 0.0], ["B to 1 Ir; C to 1 Ir (×3); O to 1 Ir", 0.02], ["B to 1 Ir; C to 1 Ir (×2); O to 1 Ir", 0.2], ["B to 1 Ir; C to 1 Ir (×3); O to 1 Ir", 0.2]], "structure_Å": "B1 0.00 0.00 1.43; H2 -0.83 -0.75 1.86; O3 0.59 0.81 2.36; C4 1.62 1.71 2.12; C5 3.01 1.31 2.06; H6 3.75 2.03 2.41; C7 3.44 -0.11 2.01; O8 2.56 -1.10 2.08; C9 4.82 -0.39 2.60; F10 5.30 -1.61 2.26; F11 4.74 -0.35 3.95; F12 5.74 0.54 2.23; C13 1.31 2.96 2.95; F14 2.19 3.97 2.70; F15 1.38 2.68 4.27; F16 0.07 3.43 2.70; Ir(s) 0.41 0.03 -0.62; Ir(s) 2.29 1.86 0.10; Ir(s) 2.92 -0.90 0.07"}, "run_times": ["a search for a fragment's poses with the learned potential PET-MAD (136 atoms): 1,413 s on 16 vCPUs (AMD EPYC).", "relaxations with a learned potential, and not DFT (136 atoms): 57 s on one shared H100.", "rev-vdW-DF2 relaxation of a slab, 5 runs (120 to 136 atoms): 117 to 878 s each on 16 vCPUs (AMD EPYC, Intel Xeon).", "rev-vdW-DF2 single point on a slab, with a search for lower electronic states, 3 runs (120 to 136 atoms): 104 to 787 s each on 16 vCPUs (AMD EPYC).", "r²SCAN+rVV10 single point on a slab, with a search for lower electronic states, 2 runs (120 to 136 atoms): 311 to 328 s each on 16 vCPUs (AMD EPYC).", "optB88-vdW single point on a slab, with a search for lower electronic states, 2 runs (120 to 136 atoms): 120 to 423 s each on 16 vCPUs (AMD EPYC, Intel Xeon).", "RPBE single point on a slab, with a search for lower electronic states, 2 runs (120 to 136 atoms): 76 to 222 s each on 16 vCPUs (AMD EPYC, Intel Xeon).", "rev-vdW-DF2 force constants of an adsorbate by finite differences in the DFT code, 3 runs (136 atoms): 1,450 to 1,875 s each on 16 vCPUs (AMD EPYC)."]}